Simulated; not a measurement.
{"formula": "Ba6Ge2NH", "space_group": "P2_1/c", "property": "refractive index and optical absorption", "method": {"name": "r²SCAN+rVV10 by independent particles, moved to HSE06's gap, without excitons, local fields, phonons or spin–orbit coupling", "program": "dft", "known_error": "In our tests on 54 crystals with direct gaps over 1.2 eV, it missed the refractive index measured below the gap by 3% on average, while Abbe numbers were about a quarter too high, and absorption near the edge was often only half the measured."}, "caution": "The crystal's structure or ground state is in some doubt; see the notes after the results.", "structure": {"cell": {"a": 7.594, "b": 7.769, "c": 13.252, "beta": 124.88}, "sites": [["Ba", "4e", 0.1563, 0.0196, 0.2405], ["Ba", "4e", 0.2394, 0.715, 0.0428], ["Ba", "4e", 0.3291, 0.1982, 0.0456], ["Ge", "4e", 0.2641, 0.0469, 0.7492], ["N", "2a", 0, 0, 0], ["H", "2d", 0.5, 0, 0.5]], "relaxed_in": "r²SCAN+rVV10", "starting_structure": "a calculated one from the Alexandria database"}, "values": {"refractive_index_at_long_wavelengths": 3.64, "electronic_permittivity": 13.2, "refractive_index_at_589_nm": 3.41, "refractive_index_at_589_nm_by_polarisation": {"at 9° from a": 3.42, "along b": 3.22, "nearly perpendicular to the ab plane": 3.58}, "birefringence_at_long_wavelengths": 0.104, "birefringence_at_589_nm": 0.352, "abbe_number": null, "onset_of_direct_absorption_at_1_per_μm_eV": 1.0, "onset_above_band_gap_eV": 0.11, "onset_of_direct_absorption_at_10_per_μm_eV": 1.33, "direct_absorption_at_589_nm_per_μm": 54, "efficiency_of_an_ideal_solar_cell_0.5_μm_thick_by_direct_absorption_percent": 26.7}, "ground_state": {"method": "r²SCAN+rVV10", "program": "dft", "energy_above_hull_meV_per_atom": 0, "magnetic_order": "none"}, "notes_on_the_results": {"notes": ["Every transition is moved up by 0.22 eV, which makes the least direct gap 0.93 eV, as in HSE06. The band gap in HSE06 is 0.89 eV, and without phonons nothing is absorbed between the two.", "The transition across r²SCAN+rVV10's least direct gap, at Γ, is forbidden or nearly so: its Kane energy 2|p|²/m is under 0.01 eV. The first transition at that point whose mean Kane energy is 1 eV or more lies 0.42 eV higher.", "The polarisations' onsets lie close together: their spread, from where one reaches 1 per μm to where all do, is 0.04 eV.", "Up to 8 eV, the mean ε₂, smoothed by 0.1 eV, has a peak of 18 at 1.9 eV.", "Light of 589 nm lies above the direct gap, so the index there is the real part of a complex one, which we haven't tested and which can change fast with the wavelength. The mean index doesn't rise from 656 nm to 486, where it is 4.04 and 2.64, so it has no Abbe number.", "Sunlight (AM1.5G) offers 52.1 mA/cm² above the band gap of 0.89 eV, of which a film 500 nm thick on a mirror, with no reflection at its front, absorbs 48.3. With only the radiative loss of a perfect absorber with that gap, a film's efficiency would be 26.7%.", "The onsets share the error of HSE06's gap. In our tests on 27 semiconductors to which it gave under 1 eV, HSE06 missed the measured gap by 0.2 eV on average.", "The remaining notes are on the crystal's structure and ground state.", "At its size, the gap in r²SCAN+rVV10 is typically 20 to 40% too narrow, by our tests, and can be under half the real one."]}, "run_times": {"this_property": ["HSE06 single point with band energies (20 atoms, 24 k-points, bands at 5 k-points): 34 s on 32 vCPUs (AMD EPYC).", "r²SCAN+rVV10 single point with independent-particle optics (20 atoms, 60 k-points, 265 bands, k·p interpolation between the k-points): 60 s on 16 vCPUs (Intel Xeon).", "r²SCAN+rVV10 single point with independent-particle optics (20 atoms, 60 k-points, 1 k-point for the optics, 93 empty bands): 59 s on 16 vCPUs (Intel Xeon).", "Together these used 50 vCPU-minutes."]}}